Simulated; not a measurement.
{"formula": "Sr2IrO5", "space_group": "Pnma", "property": "Bader charges", "method": {"name": "r²SCAN, with Bader's analysis of the density", "program": "our DFT code", "known_error": "In our tests on over 100 crystals, our DFT code's and VASP's mean charges of an element differed by 0.01 e in the median, and by about 0.3 e at most, in perchlorates, where our DFT code's match a calculation with all the electrons."}, "notes": ["Sites are numbered by element in the order of the structure's list, and are given only where an element's atoms differ by 0.05 e or more.", "A Bader charge is not an oxidation state: in a salt it's usually smaller, and in an alloy it also counts how the atoms share the space.", "Our own script averages the atoms' charges, and gives any maximum of the density on a bond between two like atoms of a non-metal or metalloid to those atoms.", "The values leave out spin–orbit coupling.", "The remaining notes are on the crystal's structure and ground state.", "With spin–orbit coupling a gap in r²SCAN is usually too narrow, so it needn't be nearer the real one than the gap without.", "The magnetic orders were compared without spin–orbit coupling, which is strong on Ir, and can change which is lowest.", "r²SCAN can choose the wrong magnetic order, or give one to a crystal that really has none."], "caution": "The crystal's structure or ground state is in some doubt; see the notes after the results.", "values": {"mean_charges_e": {"Sr": 1.64, "Ir": 2.25, "O": -1.11}, "charges_of_unlike_sites_e": {"O1": -1.17, "O2": -1.21, "O3": -1.09, "O4": -1.04}, "mean_basin_volumes_Å3": {"Sr": 16.2, "Ir": 10.3, "O": 13.1}}, "structure": {"cell": {"a": 7.161, "b": 5.487, "c": 11.016}, "sites": [["Sr", "4c", 0.0199, 0.25, 0.2136], ["Sr", "4c", 0.3316, 0.25, 0.9184], ["Ir", "4c", 0.3205, 0.25, 0.5614], ["O", "4a", 0, 0, 0], ["O", "4c", 0.2139, 0.25, 0.3971], ["O", "4c", 0.4581, 0.25, 0.7069], ["O", "8d", 0.1623, 0.0014, 0.6127]], "relaxed_in": "r²SCAN", "starting_structure": "a calculated one from the Alexandria database"}, "ground_state": {"method": "r²SCAN", "program": "our DFT code", "energy_above_hull_meV_per_atom": 2, "magnetic_order": "antiferromagnetic"}, "notes_on_the_results": {"notes": ["The remaining notes are on the crystal's structure and ground state.", "The ground state's band edges weren't searched for again with spin–orbit coupling, so its gap with that may be too wide.", "Without a U, the gap in r²SCAN of a compound with moments on an open d shell can be several times too narrow."]}, "run_times": {"this_property": ["Our DFT code, r²SCAN single point with Bader charges (32 atoms, 96 k-points, spin-polarised): 74 s on 16 vCPUs (AMD EPYC)."]}}